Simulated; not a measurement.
{"material": "amorphous Ge₄₆S₅₄", "family": "infrared chalcogenide glasses", "design": {"base": "Ge", "second": "S", "second_percent": 54, "third": null, "third_percent": 0, "fourth": null, "fourth_percent": 0}, "nominal_atomic_percent": {"Ge": 46.0, "S": 54.0}, "method": "One cell of this glass, which learned potentials quenched from the melt and DFT then relaxed. One cell's values scatter about the glass's. The melts were cooled under a load, which was chosen to bring six trial glasses near their measured densities. So fast a quench leaves more disorder than a real glass has, and the composition may really crystallise or unmix. VASP then calculated the cells in r²SCAN+rVV10 at one k-point, without spin. A cell counts as relaxed if no force is over 0.15 eV/Å. A learned potential proposes how the ions follow a strain or a field, and directions in which it slides are pinned. That can leave one cell's modulus a fifth too high. The moduli are Voigt's averages, an upper bound. Neighbours are counted within 0.4 Å of the sum of their covalent radii but not across four-membered rings, and their means are over the atoms. The mean bond length averages each kind of bond's median. The formation energy is from the elements' crystals and molecules, whose runs had their own cutoff and k-meshes, with no correction. The electrons' responses are plain r²SCAN's. The spectrum is of independent electrons on a finer mesh, with the empty bands raised by HSE06's shift. Tauc's line is fitted where α is 100,000 to 400,000 per cm. The index is at 1550 nm, from that spectrum alone. The index leaves out the defects' absorption, below the Tauc gap or under 0.25 eV in r²SCAN. A nearly gapless cell's index can be a fifth from the others'.", "check_against_measurements": {"summary": "Against measurements on chalcogenide films and glasses, this method's mean error, and its root-mean-square error in a change, were: density 3% low and 4% (32 cases, and 1 with no value); Young's modulus 14% low and 20% (32 cases); index 7% high and 11% (18 cases); dielectric constant κ 4% high and 24% (8 cases, and 2 with no value); Tauc gap 22% low and 29% (27 cases). Over amorphous materials of all sorts, they were 1% high and 2% for 50 bond lengths, and 1% high and 13% for 53 coordination numbers. Between like materials the Tauc gap did no better than predicting no change. There were too few cases to judge dielectric constant κ. No formation energy or thermal conductivity was compared.", "properties": {"density": {"bar": "met", "least_change_taken_as_resolved": "10%"}, "Young's modulus": {"bar": "missed, with an error in a change of 20%, against a bar of 13% and 44% for predicting no change", "least_change_taken_as_resolved": "22%"}, "refractive index": {"bar": "missed, with an error in a change of 11%, against a bar of 3.5% and 22% for predicting no change", "least_change_taken_as_resolved": "13%"}, "mean bond length": {"bar": "missed, with an error in a change of 2.7% among films, against a bar of 2% and 22% for predicting no change", "least_change_taken_as_resolved": "4%"}, "mean coordination number": {"bar": "missed, with an error in a change of 13% (15% among films), against a bar of 10% and 69% for predicting no change", "least_change_taken_as_resolved": "17%"}}, "failed": {"Tauc gap, between like materials": "an error in a change of 29%, against a bar of 9% and 24% for predicting no change"}}, "atoms_in_the_cell": {"Ge": 46, "S": 54}, "density_g_per_cm3": 3.551, "youngs_modulus_gpa": 34.545, "mean_coordination": 2.84, "mean_bond_length_angstrom": 2.321, "formation_energy_ev_per_atom": -0.197, "static_dielectric_constant": 15.303, "refractive_index": 2.894, "tauc_gap_ev": 1.16, "bulk_modulus_gpa": 24.619, "shear_modulus_gpa": 13.642, "electronic_dielectric_constant": 8.197, "hse06_gap_between_levels_at_gamma_ev": 0.919, "failures": [], "structure_from_the_learned_potential": {"cubic_cell_side_angstrom": 13.336, "positions_angstrom": {"Ge": [[11.189, 7.349, 10.458], [11.753, 3.556, 13.152], [0.985, 8.661, 1.128], [12.466, 3.208, 4.632], [0.746, 0.459, 3.4], [5.113, 7.085, 4.34], [2.18, 0.659, 8.911], [8.07, 0.506, 7.199], [13.175, 5.597, 2.237], [8.369, 8.666, 9.609], [2.54, 6.935, 12.083], [12.611, 5.425, 10.019], [2.112, 11.152, 10.741], [7.083, 5.593, 4.923], [0.816, 0.915, 11.805], [3.982, 12.936, 1.263], [10.207, 12.059, 2.929], [9.331, 0.949, 0.082], [3.357, 6.598, 7.421], [9.317, 9.384, 13.091], [11.943, 9.515, 9.48], [4.427, 7.239, 1.857], [4.734, 12.483, 7.113], [3.218, 12.506, 5.105], [8.843, 5.99, 0.056], [3.298, 2.999, 1.702], [12.67, 12.262, 9.383], [3.148, 4.836, 13.283], [6.207, 1.604, 12.407], [12.476, 9.728, 2.43], [9.371, 3.165, 3.274], [9.265, 8.455, 3.548], [8.014, 3.6, 9.33], [5.852, 9.84, 12.149], [7.058, 3.878, 6.895], [4.729, 1.412, 8.393], [5.812, 9.104, 7.061], [10.586, 3.802, 7.123], [10.807, 0.071, 5.51], [5.72, 1.976, 3.988], [0.13, 11.461, 3.977], [6.978, 12.571, 12.242], [1.749, 5.934, 9.933], [3.935, 8.726, 13.214], [13.157, 7.314, 6.699], [4.877, 2.757, 10.617]], "S": [[1.69, 7.803, 8.476], [10.691, 7.395, 12.715], [1.487, 11.801, 8.447], [9.15, 12.76, 11.826], [5.651, 9.205, 4.83], [6.719, 11.026, 0.535], [2.494, 10.264, 0.65], [12.388, 11.771, 5.871], [5.256, 1.748, 1.143], [2.085, 7.037, 2.282], [7.824, 9.718, 7.74], [6.714, 12.471, 6.065], [0.041, 11.943, 11.644], [7.014, 8.099, 11.352], [0.436, 4.066, 0.496], [8.635, 10.547, 3.834], [8.39, 2.293, 5.832], [2.141, 10.614, 4.561], [8.119, 2.728, 12.759], [0.493, 7.725, 12.484], [6.119, 4.549, 10.309], [11.516, 1.327, 13.294], [5.93, 11.467, 10.613], [10.725, 4.634, 4.785], [11.088, 10.713, 0.973], [12.218, 1.64, 3.071], [4.75, 12.897, 3.485], [4.989, 2.814, 6.581], [3.887, 3.4, 3.756], [11.505, 8.682, 7.41], [4.271, 10.435, 7.959], [10.465, 4.649, 1.335], [1.985, 1.004, 1.532], [0.162, 1.454, 9.549], [3.069, 6.674, 5.252], [0.818, 4.467, 4.118], [12.161, 2.059, 6.531], [8.668, 7.163, 5.316], [2.927, 3.371, 11.546], [8.272, 7.804, 1.599], [2.893, 4.686, 8.453], [9.973, 12.93, 7.675], [5.228, 5.489, 0.656], [9.82, 10.176, 10.304], [12.604, 5.116, 7.793], [1.85, 0.937, 5.282], [3.018, 0.036, 11.069], [5.444, 7.109, 8.006], [11.505, 8.112, 3.625], [9.294, 6.648, 9.413], [11.456, 3.71, 10.939], [8.547, 0.166, 2.005], [7.437, 4.436, 3.038], [7.14, 1.242, 9.099]]}}, "structure_relaxed_by_dft": {"cubic_cell_side_angstrom": 13.337, "positions_angstrom": {"Ge": [[11.26, 7.289, 10.551], [11.774, 3.444, 13.054], [1.021, 8.696, 1.133], [12.423, 3.205, 4.537], [0.762, 0.445, 3.302], [5.111, 7.131, 4.365], [2.043, 0.382, 8.466], [7.948, 0.466, 7.28], [12.924, 5.647, 1.96], [8.367, 8.601, 9.69], [2.586, 6.95, 12.135], [12.657, 5.339, 10.051], [2.214, 11.107, 10.696], [7.114, 5.699, 4.983], [0.993, 0.92, 11.583], [4.029, 12.899, 1.193], [10.182, 12.045, 2.847], [9.371, 0.955, 0.017], [3.396, 6.579, 7.451], [9.326, 9.398, 12.994], [12.028, 9.481, 9.664], [4.422, 7.318, 1.905], [4.519, 12.424, 7.2], [3.262, 12.269, 5.0], [8.962, 5.924, 0.124], [3.32, 2.943, 1.702], [12.595, 12.178, 9.578], [3.182, 4.856, 0.051], [6.169, 1.758, 12.398], [12.44, 9.749, 2.325], [9.186, 2.845, 3.71], [9.232, 8.468, 3.48], [8.123, 3.753, 9.465], [5.867, 9.914, 12.135], [7.17, 4.165, 7.017], [4.661, 1.638, 8.392], [5.815, 9.06, 7.124], [10.712, 3.752, 7.209], [10.745, 0.089, 5.509], [5.673, 2.281, 4.246], [0.076, 11.461, 3.874], [6.924, 12.699, 12.166], [1.827, 5.795, 10.029], [3.986, 8.792, 13.239], [13.243, 7.422, 6.772], [4.968, 3.049, 10.553]], "S": [[1.757, 7.734, 8.585], [10.748, 7.424, 12.806], [1.235, 11.395, 8.507], [9.11, 12.836, 11.704], [5.678, 9.231, 4.892], [6.714, 11.149, 0.486], [2.519, 10.307, 0.665], [12.333, 11.786, 5.793], [5.28, 1.751, 1.201], [2.103, 7.062, 2.274], [7.836, 9.69, 7.832], [6.607, 12.473, 6.132], [0.227, 11.939, 11.766], [6.951, 8.09, 11.39], [0.431, 4.107, 0.319], [8.562, 10.557, 3.697], [8.406, 2.38, 6.047], [1.98, 10.454, 4.495], [8.179, 2.772, 12.801], [0.548, 7.799, 12.462], [6.366, 4.797, 10.549], [11.584, 1.22, 13.2], [5.91, 11.484, 10.564], [10.608, 4.534, 4.832], [11.085, 10.758, 0.849], [12.163, 1.553, 3.049], [4.749, 12.69, 3.365], [5.122, 3.26, 6.547], [3.743, 3.507, 3.771], [11.603, 8.797, 7.523], [4.175, 10.244, 7.961], [10.59, 4.496, 1.367], [1.952, 1.034, 1.419], [0.069, 1.235, 9.409], [3.061, 6.709, 5.288], [0.606, 4.614, 3.916], [12.274, 2.069, 6.463], [8.748, 7.217, 5.304], [2.994, 3.528, 11.554], [8.177, 7.607, 1.685], [2.94, 4.638, 8.452], [9.924, 12.988, 7.715], [5.249, 5.526, 0.758], [9.822, 10.098, 10.465], [12.668, 5.192, 7.786], [1.904, 0.786, 5.173], [3.113, 0.055, 10.676], [5.523, 7.008, 7.996], [11.465, 8.127, 3.534], [9.334, 6.582, 9.501], [11.374, 3.628, 10.85], [8.527, 0.138, 1.903], [7.335, 4.242, 3.258], [6.999, 1.365, 9.103]]}}, "run_times": ["melt and quench on a learned NEP in LAMMPS, and an anneal on PET-MAD-S 1.6, 6 runs (100 atoms): 1,341 to 1,372 s each on 4 vCPUs (AMD EPYC).", "r²SCAN+rVV10 relaxation in VASP, 6 runs (100 atoms): 230 to 1,018 s each on 16 vCPUs (AMD EPYC, Intel Xeon).", "r²SCAN response to a field in VASP, 4 runs (100 atoms): 980 to 1,982 s each on 16 vCPUs (AMD EPYC, Intel Xeon).", "r²SCAN+rVV10 force constants in VASP, 4 runs (100 atoms): 385 to 956 s each on 16 vCPUs (AMD EPYC, Intel Xeon).", "r²SCAN+rVV10 elastic constants in VASP, 6 runs (100 atoms): 593 to 969 s each on 16 vCPUs (AMD EPYC, Intel Xeon).", "HSE06 levels in VASP, 4 runs (100 atoms): 117 to 204 s each on 16 vCPUs (AMD EPYC, Intel Xeon).", "r²SCAN optical spectrum in VASP, 4 runs (100 atoms): 428 to 664 s each on 16 vCPUs (AMD EPYC, Intel Xeon)."]}